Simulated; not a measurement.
{"formula": "Mg3Bi2", "space_group": "P-3m1", "property": "the elastic constants, and the bulk, shear and Young's moduli, in a hybrid", "method": {"name": "small strains in a hybrid, starting from the crystal as relaxed in PBE0", "program": "dft", "run_in": "PBE0", "as_run": ["The DFT code strained the relaxed crystal in PBE0. Its stresses are corrected for a coarse k-mesh by runs of r²SCAN."], "in_general": "The crystal is strained slightly along each independent direction, in the hybrid that relaxed it and its own magnetic order. Each cell's atoms are relaxed on a coarse k-mesh, and r²SCAN's change of stress on a fine one corrects for that, except in a magnetic or correlated insulator, or where a strain nearly closes r²SCAN's gap. The moduli are Hill's means at 0 K. The DFT code relaxes the crystal and each strained cell's atoms, and gives the stresses. Our own scripts combine them and fit the constants.", "caveats": ["Those differ slightly, which adds to the error of any difference between the runs, and can by itself fail a check."]}, "notes": ["The DFT code strained the relaxed crystal in PBE0. Its stresses are corrected for a coarse k-mesh by runs of r²SCAN."], "values": {"bulk_modulus_in_GPa": 41, "shear_modulus_in_GPa": 16, "Young's_modulus_in_GPa": 42}, "structure": {"cell": {"a": 4.666, "c": 7.369}, "sites": [["Mg", "1a", 0, 0, 0], ["Mg", "2d", "1/3", "2/3", 0.3704], ["Bi", "2d", "1/3", "2/3", 0.7776]], "relaxed_in": "PBE0", "starting_structure": "a calculated one from the Materials Project"}, "notes_on_the_results": {"notes": ["Elastic constants in GPa (atoms relaxed under strains of about 1%, x along a and y in the plane of a and b): C₁₁ = 69.3, C₁₂ = 35.6, C₁₃ = 21.3, C₃₃ = 76.6, C₄₄ = 13.2, C₁₄ = −6.6.", "A polycrystal, by Hill's mean: bulk modulus 41.3 GPa, shear modulus 15.6 GPa, Young's modulus 41.7 GPa, Poisson's ratio 0.33.", "Held at the hybrid's lattice and not its own, and with its atoms relaxed, r²SCAN gives a bulk modulus of 41.7 GPa and a shear modulus of 17.3 GPa."]}, "run_times": {"this_calculation": ["r²SCAN relaxation in a fixed cell for the elastic constants, 5 runs (5 atoms, 2,025 k-points): from 22 s (3 steps) to 1.9 min (4 steps) on 16 vCPUs, summing to 5.7 min.", "PBE0 relaxation in a fixed cell for the elastic constants, 4 runs (5 atoms, 75 k-points): from 10 s to 22 s (both of those: 2 steps) on 16 vCPUs, summing to 67 s.", "r²SCAN single point for the elastic constants, 4 runs (5 atoms, 75 k-points): 8 to 11 s each on 4 vCPUs (Intel Xeon), summing to 39 s.", "r²SCAN single point for the elastic constants, 4 runs (5 atoms, 2,025 k-points): 7 to 27 s each on 16 vCPUs, summing to 64 s.", "Together these used 2.2 vCPU-hours."]}}